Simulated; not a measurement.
{"formula": "Y2Co2B2C", "space_group": "C2/m", "property": "optical response and colour of a metal", "method": {"name": "r²SCAN", "program": "dft", "known_error": "In our tests on 21 metals, its reflectance near 633 nm missed the measured one by 4 percentage points in the median, but by 19 to 28 in copper, TiN and AuAl₂, and in an earlier test by 38 in VN."}, "notes": ["The spectrum is that of independent particles, without local fields or spin–orbit coupling. The free electrons' damping isn't calculated, but taken as 0.1 eV. The transitions between bands are smeared by 0.1 eV, and their lifetimes, which would smooth peaks and dips, are left out.", "A reflectance is a flat surface's at normal incidence, and the colour is that of its mirror reflection in daylight. They and ε are means over polarisations. The film is free-standing and has that mean ε, and the sunlight is AM1.5G. The sphere is far smaller than the wavelength, and a value for a range is a mean over photon energy.", "The lowest plasmon is taken as the first energy at which ε₁ rises through zero with an ε₂ under 2, or under 5 if that zero is sharp. The strongest peak of energy loss can lie far higher. Over 8 eV ε₁ often grazes zero, so the plasmon can be many eV wide, and another zero could have counted. Its energy hasn't been tested against measurement.", "The remaining notes are on the crystal's structure and ground state.", "r²SCAN puts the magnetic metals Cr, Fe and Co too low in energy beside many of their compounds, so one that has been made can seem unstable, most of all where that element is among its competing phases."], "values": {"unscreened_plasma_energy_of_free_electrons_eV": 3.07, "least_unscreened_plasma_energy_over_polarisations_eV": 2.41, "polarisation_of_plasmon_and_onset": "in the direction in which the crystal conducts best", "lowest_plasmon_eV": 15.28, "interband_onset_eV": null, "reflectance_percent": {"450 nm": 46, "550 nm": 48, "633 nm": 48, "650 nm": 48}, "permittivity_at_633_nm": {"ε1": 2.5, "ε2": 17}, "interband_ε2": {"0.5 eV": 49, "0.75 eV": 34, "1 eV": 24, "1.25 eV": 25, "1.5 eV": 23, "2 eV": 16, "3 eV": 12, "5 eV": 7.2}, "colour_CIELAB": {"L*": 74, "a*": 0, "b*": 2, "C*": 2}, "sunlight_absorbed_by_an_opaque_piece_percent": 49, "daylight_through_a_10_nm_film_percent": 29, "width_of_hyperbolic_range_eV": 0.0, "absorption_of_a_small_sphere_in_water_um2_per_um3": {"400 to 700 nm": 15, "700 to 1350 nm": 5.9}, "mean_interband_ε2_from_800_to_2500_nm": 30}, "structure": {"cell": {"a": 10.093, "b": 3.541, "c": 6.314, "beta": 125.78}, "sites": [["Y", "4i", 0.438, 0, 0.6824], ["Co", "4i", 0.2033, 0, 0.0897], ["B", "4i", 0.1923, 0, 0.7597], ["C", "2a", 0, 0, 0]], "relaxed_in": "r²SCAN", "starting_structure": "a calculated one from the Alexandria database"}, "ground_state": {"method": "r²SCAN", "program": "dft", "energy_above_hull_meV_per_atom": 76, "magnetic_order": "none"}, "notes_on_the_results": {"notes": ["The free electrons' plasma energy is 3.07 eV (3.6 nearly perpendicular to the bc plane, 3.0 along b and 2.4 at 9° from c). The plasmon is given for light polarised in the direction in which the crystal conducts best. That polarisation's ε₁ first rises through zero at 1.06 eV, but with an ε₂ of 31 that is too damped to count as a plasmon. The lowest zero that is sharp, or has little loss, is the plasmon at 15.28 eV.", "Up to 8 eV, the mean ε₂ of the transitions between bands has a local peak of 49 at 0.5 eV. For light polarised in the direction in which the crystal conducts best, the ε₂ of the transitions between bands is already over 1 at 0.3 eV, the lowest energy that is looked at, so no onset is given. A clear window, in which it stays under 1 just above the plasmon, is looked for only where the plasmon lies under 5 eV.", "At 633 nm, by axis, ε is −6.1 + 21i at 21° from a, 6.2 + 10i at 14° from c and 7.4 + 19i along b. Depending on the polarisation, the reflectance runs from 36 to 60%, a contrast of 24 points.", "The absorption of a small sphere of it in water has no strong, clear peak between 0.5 and 5 eV, but rises to 54 μm² per μm³ by 5 eV. The sphere's plasmon needs ε₁ near −3.5 and a small ε₂.", "From 1.28 eV to 4.75 eV, ε₁ is negative for one polarisation and positive for another, and that is the widest of several such stretches. But to count as hyperbolic it has to be larger in size than ε₂ in both, and no such range is 0.05 eV wide. Within that stretch it comes nearest at 1.67 eV, where ε is −8.3 + 23i perpendicular to the bc plane and 5.1 + 14i along c."]}, "run_times": {"this_property": ["r²SCAN single point with independent-particle optics (7 atoms, 672 k-points, 336-point k-mesh for the optics, 84 bands, k·p interpolation between the k-points): 61 s on 4 vCPUs (AMD EPYC)."]}}